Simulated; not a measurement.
{"formula": "Pd5Zn2Al", "space_group": "I4/mmm", "property": "relaxed structure and formation energy", "method": {"name": "r²SCAN", "program": "dft", "known_error": "On alloys and other crystals with few anions or none in our tests, it missed measured formation enthalpies by 0.05 eV per atom and volumes by 1.5% on average. Its competing phases and elements may have used any of our builds. Put on one zero, their energies agreed within 0.13 meV per atom in nine of ten, but about one magnetic run in fifty ended in another state."}, "notes": ["A learned potential took the relaxation's first steps, and DFT finished it. No distortion of lower symmetry was looked for, except any that an order of spins or orbitals brings, so the crystal may be unstable against one.", "The hull is built from a list of measured and predicted phases of these elements, in the same method. Most of those were relaxed by a learned potential and then loosely by DFT, which in a few left the potential's cell as it was.", "In our tests the cohesive energies of 22 transition metals missed by 0.4 eV per atom on average, and a compound carries its elements' errors in proportion.", "The states at the Fermi level are averaged over about 0.1 eV.", "A label such as Pd1 counts that element's sites, in the structure's order.", "The formation energy is relative to fcc Pd (ferromagnetic in r²SCAN, unlike the real metal; the moments lower that metal by about 10 meV per Pd atom), hcp Zn and fcc Al."], "structure": {"cell": {"a": 4.048, "c": 13.888}, "sites": [["Pd", "2a", 0, 0, 0], ["Pd", "8g", 0, 0.5, 0.1314], ["Zn", "4e", 0, 0, 0.2487], ["Al", "2b", 0, 0, 0.5]], "relaxed_in": "r²SCAN", "before_relaxation": {"source": "a guess, made by putting other elements into a known structure and scaling its cell", "space_group": "I4/mmm", "cell": {"a": 4.046, "c": 14.107}, "sites": [["Pd", "2a", 0, 0, 0], ["Pd", "8g", 0, 0.5, 0.1391], ["Zn", "4e", 0, 0, 0.2483], ["Al", "2b", 0, 0, 0.5]]}}, "values": {"formation_energy_eV_per_atom": -0.61, "energy_above_hull_meV_per_atom": 40, "cohesive_energy_eV_per_atom": 3.99, "band_gap_eV": 0.0, "states_at_fermi_level_per_eV_per_atom": 0.3, "unenhanced_sommerfeld_coefficient_mJ_per_K2_per_mol_of_atoms": 0.71, "density_g_per_cm3": 10.07, "volume_Å3_per_atom": 14.23, "magnetic_order": "none", "dimensions_of_bonding": 3, "is_polar": false, "nearest_neighbours_Å": {"Pd–Zn": 2.6, "Pd–Al": 2.72, "Pd–Pd": 2.72}, "neighbours": {"Pd1": "8 Pd at 2.72 Å and 4 Al at 2.86 Å [cuboctahedron]", "Pd2": "4 Zn (2 at 2.60 and 2 at 2.62 Å), 6 Pd (2 at 2.72 and 4 at 2.86 Å) and 2 Al at 2.72 Å [cuboctahedron]", "Zn": "8 Pd (4 at 2.60 and 4 at 2.62 Å) and 4 Zn at 2.86 Å [cuboctahedron]", "Al": "12 Pd (8 at 2.72 and 4 at 2.86 Å) [cuboctahedron]"}, "shortest_distances_of_other_pairs_Å": {"Zn–Al": 3.49}, "lowest_mixture_of_other_formulas": [{"formula": "Pd5Zn3", "space_group": "Pbam", "share_of_atoms": 0.5, "formation_energy_eV_per_atom": -0.512, "structure_is_by_analogy": true}, {"formula": "Pd2Al", "space_group": "Pnma", "share_of_atoms": 0.375, "formation_energy_eV_per_atom": -0.828, "structure_is_from": "the Materials Project"}, {"formula": "PdZn", "space_group": "P4/mmm", "share_of_atoms": 0.125, "formation_energy_eV_per_atom": -0.596, "structure_is_from": "the Materials Project"}], "energy_above_that_mixture_meV_per_atom": 31}, "notes_on_the_results": {"notes": ["The crystal lies 40 meV per atom above another structure of this formula, one from Alexandria in space group Pbam. That structure has a formation energy of −0.649 eV per atom and 14.2 Å³ per atom, and is listed with 16 atoms in its primitive cell. On its own mesh of k-points, that structure's gap is zero in r²SCAN.", "No lower state came from starting with parallel or opposed spins."]}, "run_times": {"relaxation_and_ground_state": ["The learned potential PET-MAD, first guess at the structure, which DFT may not use (8 atoms): 12 s on 4 vCPUs (AMD EPYC).", "r²SCAN single point, 7 runs: from 7 s (8 atoms, 288 k-points, light settings) to 23 s (16 atoms, 144 k-points, spin-polarised, light settings) on 4 vCPUs (Intel Xeon), summing to 93 s.", "r²SCAN single point, 2 runs (16 atoms, 144 k-points, spin-polarised, light settings): 9 to 13 s each on 16 vCPUs.", "r²SCAN relaxation (8 atoms, 400 k-points, 6 steps): 21 s on 4 vCPUs (Intel Xeon).", "r²SCAN single point with band energies (8 atoms, 400 k-points, bands at 184 k-points): 26 s on 4 vCPUs (Intel Xeon).", "Together these used 16 vCPU-minutes."]}}